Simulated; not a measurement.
{"formula": "K2AgTaSe4", "space_group": "Fddd", "property": "electric field gradients and quadrupole couplings", "method": {"name": "r²SCAN+rVV10", "program": "dft", "known_error": "In our tests on 74 crystals, 83 quadrupole couplings of various elements lay typically 10% from the measured ones, and within 25% four times in five, though small ones can be far off."}, "notes": ["The gradients are for atoms at rest. Vzz is the tensor's principal value of largest size. A coupling is the size of eQVzz/h, for the isotope's tabulated quadrupole moment Q (Stone, IAEA, INDC(NDS)-0833, 2021).", "Spin–orbit coupling is left out, which can move the gradients at and beside Ta. In our tests it moved some heavy elements' by next to nothing, and Bi's in Bi₂Se₃ by over half.", "The remaining notes are on the crystal's structure and ground state.", "r²SCAN+rVV10 puts Cu's and Ag's filled d levels too high, so such a compound's gap is typically 0.6 to 1.1 eV too narrow, and can close."], "structure": {"origin_choice": 2, "cell": {"a": 6.064, "b": 13.464, "c": 23.334}, "sites": [["K", "16g", 0.125, 0.125, 0.4429], ["Ag", "8a", 0.125, 0.125, 0.125], ["Ta", "8b", 0.125, 0.125, 0.625], ["Se", "32h", 0.0932, 0.2679, 0.9354]], "relaxed_in": "r²SCAN+rVV10", "starting_structure": "a calculated one, made by putting other elements into a structure from the Materials Project or the Crystallography Open Database and relaxing it with the learned potential PET-OMat"}, "values": {"sites": {"K": {"Vzz_1e21_V_per_m2": 0.67, "asymmetry": 0.38, "Vzz_axis": "at 82° to its shortest bond (to Se)", "isotope": "39K", "quadrupole_coupling_size_MHz": 0.982, "highest_NQR_line_MHz": 0.502}, "Ag": {"Vzz_1e21_V_per_m2": -4.65, "asymmetry": 0.21}, "Ta": {"Vzz_1e21_V_per_m2": -5.68, "asymmetry": 0.05, "isotope": "181Ta", "quadrupole_coupling_size_MHz": 435, "highest_NQR_line_MHz": 93.3}, "Se": {"Vzz_1e21_V_per_m2": 10.9, "asymmetry": 0.28}}}, "ground_state": {"method": "r²SCAN+rVV10", "program": "dft", "energy_above_hull_meV_per_atom": 0, "magnetic_order": "none"}, "run_times": {"this_property": ["r²SCAN+rVV10 single point with electric field gradients (16 atoms, 96 k-points): 16 s on 16 vCPUs (Intel Xeon)."]}}